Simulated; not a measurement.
{"formula": "La6AuGe2", "space_group": "Immm", "property": "Bader charges", "method": {"name": "r²SCAN, with Bader's analysis of the density", "program": "our DFT code", "known_error": "In our tests on over 100 crystals, our DFT code's and VASP's mean charges of an element differed by 0.01 e in the median, and by about 0.3 e at most, in perchlorates, where our DFT code's match a calculation with all the electrons."}, "notes": ["Sites are numbered by element in the order of the structure's list, and are given only where an element's atoms differ by 0.05 e or more.", "A Bader charge is not an oxidation state: in a salt it's usually smaller, and in an alloy it also counts how the atoms share the space.", "Our own script averages the atoms' charges, and gives any maximum of the density on a bond between two like atoms of a non-metal or metalloid to those atoms.", "Electrons between the atoms, as in an electride, count as an atom's unless the density has a maximum there.", "The values leave out spin–orbit coupling."], "caution": "The crystal's structure or ground state is in some doubt; see the notes after the results.", "structure": {"cell": {"a": 10.154, "b": 10.504, "c": 10.484}, "sites": [["La", "8l", 0, 0.1899, 0.2603], ["La", "8m", 0.2997, 0, 0.3361], ["La", "8n", 0.2607, 0.1665, 0], ["Au", "2a", 0, 0, 0], ["Au", "2c", 0.5, 0.5, 0], ["Ge", "4g", 0, 0.3383, 0], ["Ge", "4j", 0.5, 0, 0.1196]], "relaxed_in": "r²SCAN", "starting_structure": "a calculated one from the Alexandria database"}, "values": {"mean_charges_e": {"La": 0.9, "Au": -2.14, "Ge": -1.62}, "charges_of_unlike_sites_e": {"La1": 0.82, "La2": 0.98, "La3": 0.89, "Au1": -1.95, "Au2": -2.34, "Ge1": -1.68, "Ge2": -1.56}, "mean_basin_volumes_Å3": {"La": 29.9, "Au": 39.8, "Ge": 30.2}}, "ground_state": {"method": "r²SCAN", "program": "our DFT code", "energy_above_hull_meV_per_atom": 90, "magnetic_order": "ferromagnetic", "kind_of_order_is_decided_in_this_method": false}, "notes_on_the_results": {"notes": ["The remaining notes are on the crystal's structure and ground state.", "The magnetic order is undecided, since a rougher run with opposed spins, which are slight within the atomic spheres, ended near or below parallel spins and wasn't followed up. DFT often gives a metal weak moments that the real one lacks, so this one's may not be real."]}, "run_times": {"this_property": ["Our DFT code, r²SCAN single point with Bader charges (18 atoms, 192 k-points, spin-polarised): 5.0 min on 16 vCPUs (Intel Xeon)."]}}